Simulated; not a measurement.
{"formula": "Fr2MoF6", "space_group": "I4/mmm", "property": "electric field gradients and quadrupole couplings", "method": {"name": "r²SCAN+U (U = 2.7 eV on Mo)", "program": "dft", "known_error": "In our tests on 74 crystals, none a known magnet or with a U, 83 quadrupole couplings lay typically 10% from the measured ones, but small ones can be far off, and in four salts with nearly degenerate d orbitals Fe's Mössbauer splittings were mostly 1.6 to 3 times too large."}, "notes": ["The gradients are for atoms at rest. Vzz is the tensor's principal value of largest size. A coupling is the size of eQVzz/h, for the isotope's tabulated quadrupole moment Q (Stone, IAEA, INDC(NDS)-0833, 2021). A site's number counts its element's sites in the structure's order.", "We haven't compared a gradient at Fr with measurement, so the known error doesn't cover it.", "The gradients are those of the magnetic state, whose order, uneven filling of the orbitals or slight distortion can give a site a gradient or an asymmetry that the structure's symmetry forbids. Where it makes a site's atoms differ, the largest is given. An NQR line leaves out the hyperfine field of that order, which would split it.", "The values leave out spin–orbit coupling.", "The remaining notes are on the crystal's structure and ground state.", "Nearly all the compounds of Fr from which the hull is built are copies of like elements' compounds, so a missing competing phase is likelier than usual.", "The gap in r²SCAN+U may be too narrow, but a U on Mo or W can also open a gap in a crystal that is really a metal.", "r²SCAN+U can choose the wrong magnetic order, or give one to a crystal that really has none.", "With a U, an order of the d orbitals can distort a crystal far more than it really does."], "caution": "Some of these results are doubtful; see the notes after them.", "structure": {"cell": {"a": 6.447, "c": 9.718}, "sites": [["Fr", "4d", 0, 0.5, 0.25], ["Mo", "2a", 0, 0, 0], ["F", "4e", 0, 0, 0.2073], ["F", "8h", 0.2132, 0.2132, 0]], "relaxed_in": "r²SCAN+U (U = 2.7 eV on Mo)", "starting_structure": "a guess, made by putting other elements into another crystal's structure, with its cell estimated from like compounds, by learned potentials and a fit to DFT's volumes"}, "values": {"sites": {"Fr": {"Vzz_1e21_V_per_m2": 2.88, "asymmetry": 0.0}, "Mo": {"Vzz_1e21_V_per_m2": -15.5, "asymmetry": 0.0, "Vzz_axis": "along c (towards a neighbouring F)", "isotope": "95Mo", "quadrupole_coupling_size_MHz": 8.25, "highest_NQR_line_MHz": 2.47}, "F1": {"Vzz_1e21_V_per_m2": 7.98, "asymmetry": 0.0}, "F2": {"Vzz_1e21_V_per_m2": 6.13, "asymmetry": 0.92}}}, "ground_state": {"method": "r²SCAN+U", "program": "dft", "energy_above_hull_meV_per_atom": 0, "magnetic_order": "ferromagnetic", "kind_of_order_is_decided_in_this_method": false}, "notes_on_the_results": {"notes": ["By Löwdin's projections, Mo's d orbitals hold 3.80 electrons, and dxy + dx²−y² − (dxz + dyz)/2 − dz² is −0.68, with z along the axis of Vzz. These counts move charge from anions to cations, so they compare only between sites with like neighbours, and to about 0.03 electron. A positive imbalance makes Vzz more positive, but uneven p orbitals, which aren't counted, often outweigh it.", "Where the asymmetry is near 1, Vzz's sign and axis say little.", "The remaining notes are on the crystal's structure and ground state.", "The crystal's relaxation began in space group Fm-3m with 9 atoms in the primitive cell, and didn't keep that symmetry.", "The magnetic order is undecided, since the lowest states are too close to rank with confidence.", "The electrons with a U may settle in several states, and this is the lowest that a search found in this cell."]}, "run_times": {"this_property": ["r²SCAN+U single point with electric field gradients (9 atoms, 200 k-points, spin-polarised): 24 s on 16 vCPUs (Intel Xeon).", "r²SCAN+U single point (9 atoms, 200 k-points, spin-polarised): 23 s on 16 vCPUs (Intel Xeon).", "Together these used 13 vCPU-minutes."]}}